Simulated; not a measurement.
{"formula": "AgZn2Al", "space_group": "Pmmm", "property": "relaxed structure and formation energy", "method": {"name": "r²SCAN", "program": "dft", "known_error": "On alloys and other crystals with few anions or none in our tests, it missed measured formation enthalpies by 0.05 eV per atom and volumes by 1.5% on average. Its competing phases and elements may have used any of our builds. Put on one zero, their energies agreed within 0.13 meV per atom in nine of ten, but about one magnetic run in fifty ended in another state."}, "notes": ["A learned potential took the relaxation's first steps, and DFT finished it. No distortion of lower symmetry was looked for, except any that an order of spins or orbitals brings, so the crystal may be unstable against one.", "The hull is built from a list of measured and predicted phases of these elements, in the same method. Most of those were relaxed by a learned potential and then loosely by DFT, which in a few left the potential's cell as it was.", "In our tests the cohesive energies of 22 transition metals missed by 0.4 eV per atom on average, and a compound carries its elements' errors in proportion.", "The states at the Fermi level are averaged over about 0.1 eV.", "The formation energy is relative to fcc Ag, hcp Zn and fcc Al."], "structure": {"cell": {"a": 2.97, "b": 3.855, "c": 5.365}, "sites": [["Ag", "1a", 0, 0, 0], ["Zn", "2t", 0.5, 0.5, 0.2553], ["Al", "1c", 0, 0, 0.5]], "relaxed_in": "r²SCAN", "before_relaxation": {"source": "a calculated one from the Alexandria database", "space_group": "Pmmm", "cell": {"a": 2.889, "b": 4.004, "c": 5.539}, "sites": [["Ag", "1a", 0, 0, 0], ["Zn", "2t", 0.5, 0.5, 0.2535], ["Al", "1c", 0, 0, 0.5]]}}, "values": {"formation_energy_eV_per_atom": 0.002, "energy_above_hull_meV_per_atom": 38, "cohesive_energy_eV_per_atom": 2.35, "band_gap_eV": 0.0, "states_at_fermi_level_per_eV_per_atom": 0.25, "unenhanced_sommerfeld_coefficient_mJ_per_K2_per_mol_of_atoms": 0.6, "density_g_per_cm3": 7.18, "volume_Å3_per_atom": 15.36, "magnetic_order": "none", "dimensions_of_bonding": 3, "is_polar": false, "nearest_neighbours_Å": {"Zn–Zn": 2.63, "Ag–Al": 2.68}, "neighbours": {"Ag": "2 Al at 2.68 Å, 8 Zn at 2.79 Å and 2 Ag at 2.97 Å [cuboctahedron]", "Zn": "4 Zn (1 at 2.63, 1 at 2.74 and 2 at 2.97 Å), 4 Al at 2.76 Å and 4 Ag at 2.79 Å [cuboctahedron]", "Al": "2 Ag at 2.68 Å, 8 Zn at 2.76 Å and 2 Al at 2.97 Å [cuboctahedron]"}, "lowest_mixture_of_other_formulas": [{"formula": "AgZn2", "space_group": "Fd-3m", "share_of_atoms": 0.75, "formation_energy_eV_per_atom": -0.048, "structure_is_by_analogy": true}, {"formula": "Al", "share_of_atoms": 0.25}], "energy_above_that_mixture_meV_per_atom": 38}, "notes_on_the_results": {"notes": ["Another structure of this formula, one from Alexandria in space group R-3m, is level with the crystal, and has nearly the same volume.", "No lower state came from starting with parallel spins."]}, "run_times": {"relaxation_and_ground_state": ["The learned potential PET-MAD, first guess at the structure, which DFT may not use (4 atoms): 11 s on 4 vCPUs (Intel Xeon).", "r²SCAN single point, 4 runs (4 atoms): from 5 s (490 k-points, light settings) to 12 s (490 k-points, spin-polarised, light settings) on 4 vCPUs (Intel Xeon), summing to 31 s.", "r²SCAN relaxation (4 atoms, 630 k-points, 9 steps): 19 s on 4 vCPUs (Intel Xeon).", "r²SCAN relaxation (4 atoms, 3,456 k-points, 7 steps): 9 s on 16 vCPUs (AMD EPYC).", "r²SCAN single point with band energies (4 atoms, 700 k-points, bands at 550 k-points): 15 s on 4 vCPUs (Intel Xeon).", "Together these used 7.5 vCPU-minutes."]}}